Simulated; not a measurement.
{"formula": "Ag3PbF7", "space_group": "Cm", "property": "electric field gradients and quadrupole couplings", "method": {"name": "r²SCAN", "program": "dft", "known_error": "In our tests on 74 crystals, 83 quadrupole couplings of various elements lay typically 10% from the measured ones, and within 25% four times in five, though small ones can be far off."}, "notes": ["The gradients are for atoms at rest. Vzz is the tensor's principal value of largest size. A site's number counts its element's sites in the structure's order.", "Spin–orbit coupling is left out, which can move the gradients at and beside Pb. In our tests it moved some heavy elements' by next to nothing, and Bi's in Bi₂Se₃ by over half.", "We haven't compared a gradient at Pb with measurement, so the known error doesn't cover it.", "The remaining notes are on the crystal's structure and ground state.", "r²SCAN puts Cu's and Ag's filled d levels too high, so such a compound's gap is typically 1 to 2 eV too narrow, and can close."], "caution": "Some of these results are doubtful; see the notes after them.", "values": {"sites": {"Ag1": {"Vzz_1e21_V_per_m2": -6.22, "asymmetry": 0.97}, "Ag2": {"Vzz_1e21_V_per_m2": 9.3, "asymmetry": 0.14, "Vzz_axis": "at 79° to its shortest bond (to F)"}, "Pb": {"Vzz_1e21_V_per_m2": 1.58, "asymmetry": 0.62}, "F1": {"Vzz_1e21_V_per_m2": 8.75, "asymmetry": 0.32}, "F2": {"Vzz_1e21_V_per_m2": 9.57, "asymmetry": 0.24}, "F3": {"Vzz_1e21_V_per_m2": 12.2, "asymmetry": 0.42}, "F4": {"Vzz_1e21_V_per_m2": 10.3, "asymmetry": 0.55}, "F5": {"Vzz_1e21_V_per_m2": 11.2, "asymmetry": 0.02}}}, "structure": {"cell": {"a": 7.837, "b": 7.645, "c": 6.326, "beta": 120.55}, "sites": [["Ag", "2a", 0, 0, 0], ["Ag", "4b", -0.0023, 0.2258, 0.4131], ["Pb", "2a", 0.4483, 0, 0.9042], ["F", "2a", 0.1257, 0, 0.716], ["F", "2a", 0.3655, 0, 0.1829], ["F", "2a", 0.6603, 0, 0.7904], ["F", "4b", 0.1425, 0.3073, 0.1577], ["F", "4b", 0.3576, 0.2246, 0.6771]], "relaxed_in": "r²SCAN", "starting_structure": "a calculated one from the Alexandria database"}, "ground_state": {"method": "r²SCAN", "program": "dft", "energy_above_hull_meV_per_atom": 29, "magnetic_order": "none"}, "notes_on_the_results": {"notes": ["By Löwdin's projections, Ag1's d orbitals hold 9.93 electrons, and dxy + dx²−y² − (dxz + dyz)/2 − dz² is +0.01, with z along the axis of Vzz; Ag2's d orbitals hold 9.93 electrons, and dxy + dx²−y² − (dxz + dyz)/2 − dz² is +0.02, with z along the axis of Vzz. These counts move charge from anions to cations, so they compare only between sites with like neighbours, and to about 0.03 electron. A positive imbalance makes Vzz more positive, but uneven p orbitals, which aren't counted, often outweigh it.", "Where the asymmetry is near 1, Vzz's sign and axis say little.", "The remaining notes are on the crystal's structure and ground state.", "The crystal's relaxation moved far from the starting structure."]}, "run_times": {"this_property": ["r²SCAN single point with electric field gradients (11 atoms, 245 k-points): 20 s on 4 vCPUs (Intel Xeon).", "r²SCAN single point (11 atoms, 245 k-points): 26 s on 4 vCPUs (Intel Xeon).", "Together these used 3.1 vCPU-minutes."]}}